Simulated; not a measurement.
{"formula": "Sr2Sc2O5", "space_group": "P4/mmm", "property": "electronic permittivity and Born charges", "method": {"name": "HSE06 perturbation theory, with the ions held, on the structure from r²SCAN", "program": "dft", "known_error": "In our tests of HSE06 on 19 crystals without moments, the electronic permittivity was typically 2% from the measured one, and at worst 35% too low."}, "notes": ["The indices and the reflectance, at normal incidence, hold well below the gap and above the vibrations, and the polarisability is by Clausius and Mossotti's relation. A single permittivity is a mean over directions, and the single index and the reflectance follow from the mean electronic permittivity. The principal indices are listed lowest first, and the birefringence is their spread.", "Tensors have x along a and y in the plane of a and b, and a Born tensor is that of the atom at its site's listed position, with a row for each direction of the field. An element's sites are numbered in the structure's order.", "The remaining notes are on the crystal's structure and ground state.", "The gap in r²SCAN is typically 20 to 30% too narrow, by our tests."], "caution": "Some of these results are doubtful; see the notes after them.", "values": {"electronic_permittivity": 3.69, "refractive_index": 1.92, "principal_refractive_indices": [1.898, 1.933, 1.933], "birefringence": 0.034, "reflectance_below_the_gap": 0.099, "electronic_polarisability_Å3_per_formula_unit": 14.7, "electronic_permittivity_tensor": [[3.73, 0, 0], [0, 3.73, 0], [0, 0, 3.6]], "born_charges_e": [{"site": "Sr1", "mean": 2.52, "tensor": [[2.51, 0, 0], [0, 2.51, 0], [0, 0, 2.52]]}, {"site": "Sr2", "mean": 2.45, "tensor": [[2.21, 0, 0], [0, 2.21, 0], [0, 0, 2.93]]}, {"site": "Sc", "mean": 3.66, "tensor": [[4.09, 0, 0], [0, 4.09, 0], [0, 0, 2.82]]}, {"site": "O1", "mean": -2.26, "tensor": [[-1.66, 0, 0], [0, -1.66, 0], [0, 0, -3.47]]}, {"site": "O2", "mean": -2.51, "tensor": [[-3.59, 0, 0], [0, -2.02, 0], [0, 0, -1.9]]}]}, "structure": {"cell": {"a": 4.071, "c": 7.832}, "sites": [["Sr", "1a", 0, 0, 0], ["Sr", "1b", 0, 0, 0.5], ["Sc", "2h", 0.5, 0.5, 0.2496], ["O", "1c", 0.5, 0.5, 0], ["O", "4i", 0, 0.5, 0.2913]], "relaxed_in": "r²SCAN", "starting_structure": "a calculated one from the Alexandria database"}, "ground_state": {"method": "r²SCAN", "program": "dft", "energy_above_hull_meV_per_atom": 89, "magnetic_order": "none"}, "notes_on_the_results": {"notes": ["The structure's stability wasn't tested in HSE06. In r²SCAN a vibration at Γ is imaginary, at 30i cm⁻¹."]}, "run_times": {"this_property": ["HSE06 single point (9 atoms, 36 k-points): 7 s on 16 vCPUs (Intel Xeon).", "HSE06 DFPT permittivity and Born charges with their ground state (9 atoms, 36 k-points, further k-points of its own for the field's response): 28 s on 16 vCPUs (AMD EPYC).", "Together these used 9.3 vCPU-minutes."]}}